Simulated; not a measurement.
{"formula": "MnFe6Co2", "space_group": "C2/m", "property": "a calculation that gave no result", "of": {"calculation": "magnetocrystalline anisotropy", "settings": {"functional": "r2SCAN", "self-consistent": false}}, "method": {"name": "magnetocrystalline anisotropy, for the crystal as relaxed in r²SCAN", "program": "dft"}, "notes": ["The remaining notes are on the crystal's structure and ground state.", "r²SCAN puts the magnetic metals Cr, Fe and Co too low in energy beside many of their compounds, so one that has been made can seem unstable, most of all where that element is among its competing phases.", "r²SCAN can give a metal moments that are too large, or that the real one lacks, and can choose the wrong order."], "structure": {"cell": {"a": 11.944, "b": 4.02, "c": 4.775, "beta": 112.62}, "sites": [["Mn", "2a", 0, 0, 0], ["Fe", "4i", 0.2221, 0, 0.1027], ["Fe", "4i", 0.3343, 0, 0.668], ["Fe", "4i", 0.4406, 0, 0.2293], ["Co", "4i", 0.1125, 0, 0.5617]], "relaxed_in": "r²SCAN", "starting_structure": "a calculated one from the Alexandria database"}, "ground_state": {"method": "r²SCAN", "program": "dft", "energy_above_hull_meV_per_atom": 82, "magnetic_order": "ferromagnetic"}, "notes_on_the_results": {"notes": ["The anisotropy is not settled, since the spins' response to spin–orbit coupling comes out unstable. An unstable response may be the method's fault, or the calculated collinear order may be no minimum."]}, "run_times": {"this_calculation": ["r²SCAN single point with force-theorem magnetic anisotropy, stopped by an error, 3 runs (9 atoms, 384 k-points, spin-polarised): 57 s to 2.6 min each on 16 vCPUs (AMD EPYC), summing to 4.7 min."]}}